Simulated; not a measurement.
{"formula": "CaSiO3", "space_group": "P-1", "property": "point defect", "of": {"defect": "Er on Ca's site", "site": ["Ca", "2i", 0.2378, 0.2553, 0.0006]}, "method": {"name": "r²SCAN supercell at one k-point, searched from several starting structures in PBEsol, corrected for its size, and set against HSE06's band edges, with the energies of the states that are stable or nearly so from a larger supercell of 180 atoms, with the 4f electrons of Er held in the core, as many as Er³⁺ has", "program": "VASP 6.6.1, with our DFT code for the band edges and the permittivity, and pydefect 0.10.1 for the correction", "known_error": "This sort of defect wasn't checked systematically, but donors' levels deeper than 0.1 eV were 0.4 eV from measured ones on average, and anion vacancies' 0.6 eV; any level at which the 4f shell of Er gains or loses an electron is missing, and so is any charge that needs one; formation energies were 0.5 eV off for Schottky and Frenkel pairs, nearly all in halides, and a like calculation of neutral oxygen vacancies was 0.8 eV off; those tests had no larger supercell."}, "notes": ["The remaining notes are on the crystal's structure and ground state.", "A real form can lie above another if it is made at high pressure or temperature. DFT can also misrank two forms, as r²SCAN puts rutile above anatase, and hcp Co above bcc.", "The gap in r²SCAN is typically 20 to 30% too narrow, by our tests."], "caution": "Some of these results are doubtful; see the notes after them.", "structure": {"cell": {"a": 6.654, "b": 6.696, "c": 9.274, "alpha": 69.76, "beta": 83.46, "gamma": 75.98}, "sites": [["Ca", "2i", 0.074, 0.4217, 0.3353], ["Ca", "2i", 0.2378, 0.2553, 0.0006], ["Ca", "2i", 0.4098, 0.768, 0.3525], ["Si", "2i", 0.0432, 0.0218, 0.6986], ["Si", "2i", 0.2704, 0.7737, 0.9844], ["Si", "2i", 0.3929, 0.6609, 0.7063], ["O", "2i", 0.0428, 0.7306, 0.4037], ["O", "2i", 0.1282, 0.6002, 0.0602], ["O", "2i", 0.1367, 0.0044, 0.8627], ["O", "2i", 0.1394, 0.1107, 0.2641], ["O", "2i", 0.2454, 0.9011, 0.6133], ["O", "2i", 0.2677, 0.471, 0.7432], ["O", "2i", 0.3858, 0.8434, 0.0947], ["O", "2i", 0.4124, 0.3836, 0.4058], ["O", "2i", 0.4537, 0.6899, 0.8648]], "relaxed_in": "r²SCAN", "starting_structure": "a measured one from the Crystallography Open Database"}, "values": {"host_band_gap_eV": 6.59, "stable_charges": [1, -1], "further_charges_may_be_stable": true, "transition_levels": [{"charges": "+1/-1", "above_valence_band_eV": 5.96, "below_conduction_band_eV": 0.63}], "formation_energy_with_fermi_level_at_valence_band_top_eV": {"+1": -4.03, "-1": 7.89}, "formation_energy_with_fermi_level_in_mid_gap_eV": -0.74, "growth_for_these_energies": {"favours_the_defect": "most", "chemical_potentials_from_elements_at_0_K_eV": {"Er": -3.29, "Ca": -2.42}, "in_equilibrium_with": ["elemental Si", "solid Ca₃Si₂O₇ from the Materials Project", "solid Er₂Si₂O₇ from the Materials Project"]}}, "ground_state": {"method": "r²SCAN", "program": "our DFT code", "energy_above_hull_meV_per_atom": 14, "magnetic_order": "none"}, "notes_on_the_results": {"notes": ["Charges from +1 to −1 were calculated, in a supercell of 90 atoms whose images lie 10.5 Å apart. There, at one mean-value k-point, away from Γ, VASP relaxed 56 defect structures with PBEsol, and then, with r²SCAN, the best at each charge that the defect held. A relaxation stops, often at its first step in the second functional, once it is predicted to gain under 4 meV more in the first or 8 meV in the second, and that gain is counted. One that runs out of steps may have up to 50 meV left. The size correction (after Kumagai and Oba) uses a static permittivity of 7.9 to 9.8 by axis. Each of three sites of Ca had its own search through the charges. The numbers here are for the site Ca2, on which the defect costs least in r²SCAN, to within 0.05 eV, at a charge of −1.", "Aligned by the mean electrostatic potential, HSE06's valence-band top lies 0.81 eV below r²SCAN's, and its conduction-band bottom 0.24 eV above r²SCAN's, whose gap is 5.55 eV with the supercell's settings. Unless it is said below, a deep level stays put while those edges move, so its depth changes by that edge's shift.", "With r²SCAN, VASP also relaxed the states that are stable or nearly so in a larger supercell, of 180 atoms whose images lie 13.3 Å apart, and corrected them likewise. That changed their energies by 0.00 eV at +1, −0.02 eV at 0, +0.02 eV at 0 with the electron trapped and −0.06 eV at −1. The results include those changes, while the structures, the relaxation that follows a capture and any other state's energy are the first cell's. Counting from the valence-band top, the first cell alone gave (+1/0) at 5.96 eV; (0/−1) unsettled at 6.03 eV.", "The level (+1/−1) takes more than one electron at once, but there the charge 0 lies 0.01 eV higher with its electron self-trapped (and its self-interaction taken out), so near that a negative U isn't shown.", "At a charge of +1, it has 8 O at 2.26 to 2.60 Å, where Ca had 8 O at 2.34 to 2.68 Å. At a charge of −1, it has 7 O at 2.21 to 2.77 Å, where Ca had 8 O at 2.34 to 2.68 Å (of which 1 O is now 2.95 Å away), and lies 0.4 Å off the site, and one O atom has moved 1.0 Å away from the defect's site.", "The following capture's numbers are only for information, and aren't settled, since one of its two states is never stable. At a charge of 0 the defect can capture a hole from the valence-band top, which frees 5.97 eV. The atoms then move, by 4.1 amu^½ Å in mass-weighted distance, and give 2.92 eV to phonons, so the emission peaks at 3.05 eV. Of that relaxation, 0.45 eV is the correction for the cell's size, mostly for the ions' polarisation beyond it. The motion and its forces are only those within the cell. By the forces that set off that motion, the phonons' mean energy is 59 meV, and so the Huang–Rhys factor is 50. That makes the band 0.98 eV wide at half its height in the cold, and 1.08 eV at 300 K. The two states' parabolas cross 0.80 eV up, which is the classical barrier to capture without light. Any error in HSE06's gap passes into these energies. This capture is at the level (+1/0), 5.97 eV above the valence-band top and 0.62 eV below the conduction-band bottom. That isn't among the levels above, since the state at a charge of 0 misses being stable by 0.01 eV where it comes nearest. In that state the electron traps itself. 30% of its orbital is on one Er, with 35% in all on two O and 18% on one Si nearby. The Er's 8 bonds to O, of 2.26 to 2.60 Å, change by between −0.01 and +0.18 Å. The Er moves 0.18 Å relative to those neighbours.", "The 4f electrons of Er are held in the core, so any band edge, level or trapping that they would bring is left out. At a charge of −1 the extra electrons spread widely from each of the search's usual starting structures that settled in PBEsol, whose conduction band lies too low. So four distorted starting structures were relaxed again at a k-point where that band lies 0.77 eV higher. The lowest structure that kept those electrons localised was relaxed in r²SCAN at the usual k-point, and kept them there too.", "The levels on the other sites are only for information, and are from r²SCAN's energies in the first supercell, counted from HSE06's valence-band top. On Ca1 it costs 0.20 eV less in mid-gap, and has (+1/0) at 6.19 eV; (0/−1) unsettled at 6.39 eV. On Ca3 it costs 0.54 eV more in mid-gap, and has (+1/0) at 5.50 eV.", "With the Fermi level at the valence-band top, the formation energy is 1.94 eV at a charge of 0. By these runs that charge is never stable.", "O₂ is taken as no richer than at 1000 K and 1 bar, and all else is at 0 K. With the Fermi level less than 4.03 eV above the valence-band top its energy is below zero, so it would form until it had pushed the Fermi level back.", "This Er has its usual valence at a charge of +1, so at −1 the last electrons may be trapped on the host's atoms beside it. Only the nearest neighbours are listed, so longer bonds may be left out. An element's sites are numbered in the order in which the structure lists them. HSE06 often makes so wide a gap too narrow, by a few tenths of an eV or, in the widest, by over 2 eV, so levels may lie further from one edge or both than is given, and one just inside the true gap may be missed. The edges' error also passes into the formation energies of charged states, and of those with a shallow or localised carrier.", "The remaining notes are on the crystal's structure and ground state.", "The crystal lies 14 meV per atom above another structure of this formula, a measured one (COD 9005777) in space group P-1 too but with its atoms arranged differently."]}, "run_times": {"this_property": ["Our DFT code, r²SCAN single point (30 atoms, 32 k-points): 10 s on 16 vCPUs (AMD EPYC).", "Our DFT code, HSE06 single point with band energies (30 atoms, 18 k-points, bands at 6 k-points): 2.8 min on 16 vCPUs (AMD EPYC).", "Our DFT code, r²SCAN single point with band energies (30 atoms, 60 k-points, bands at 4 k-points): 13 s on 16 vCPUs (AMD EPYC).", "Our DFT code, r²SCAN DFPT Γ-point phonons, permittivity and Born charges with their ground state (30 atoms, 32 k-points, further k-points of its own for the field's response): 1.9 min on 16 vCPUs (AMD EPYC).", "pydefect, finite-size charge corrections, 72 runs: 2 to 6 s each on 4 vCPUs, summing to 3.5 min.", "Its runs, timed or not, include those on the perfect crystal, and any on an element, but not those behind its hull of competing phases."]}}